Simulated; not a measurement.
{"formula": "Ti3NbSe8", "space_group": "R-3m", "property": "orbital make-up of the electronic states", "method": {"name": "r²SCAN+rVV10, with Löwdin's projections of the states", "program": "our DFT code", "known_error": "In our tests on 61 crystals, our DFT code and VASP agreed within 0.05 eV on a centre and 1 point on a share nine times in ten, but another choice of orbitals often changes a share by 10 to 60% of itself, and typically moves a centre by 0.1 eV, or by 0.3 for an early metal's d and 0.7 for a metal's p."}, "notes": ["Our DFT code projects the states on free atoms' orbitals, made orthogonal by Löwdin's method, and our own script averages over energy, so counts and shares are approximate.", "A shell's centre is the mean energy of the middle 80% of its filled states, over all its element's atoms, and its marks are the means around their 10% and 90% points. Its count includes its share of the bonds, so a formally empty shell has one too.", "Energies are from the Fermi level, and states are counted down to −17 eV. A shell may have gaps between its marks, so its centre is a mean and needn't be a level. Weight in a distant band can pull a mark far out, and the centre too.", "Densities of states are of both spins, and are converged to about 5%, except beside narrow peaks and in dips. Those at the Fermi level are averaged over about 0.1 eV, so beside a steep edge they take in its tail.", "The rest of the states lies in shells that aren't named, such as most elements' outer s, or in no orbital, as between the atoms. Most metals' empty p shells aren't projected on, so their neighbours' counts and shares take in part of that weight.", "These states are calculated without spin–orbit coupling, which would split Se 4p."], "values": {"filled_shells": {"Ti 3d": {"electrons_per_atom": 2.7, "centre_eV": -2.97, "lower_mark_eV": null, "upper_mark_eV": -1.0}, "Nb 4d": {"electrons_per_atom": 4.0, "centre_eV": null, "lower_mark_eV": null, "upper_mark_eV": -0.8}, "Se 4p": {"electrons_per_atom": 4.4, "centre_eV": -3.14, "lower_mark_eV": -4.9, "upper_mark_eV": -1.4}}, "states_at_the_fermi_level_per_eV_per_atom": 0.44, "mean_states_per_eV_per_atom_in_ranges_from_the_fermi_level": {"−1.5 to 0 eV": 0.33, "−0.3 to 0 eV": 0.29, "0 to 0.3 eV": 0.44, "0 to 1.5 eV": 0.86}, "shares_at_the_fermi_level_percent": {"Ti 3d": 45, "Se 4p": 26, "Nb 4d": 25, "the rest": 4}, "states_at_the_fermi_level_per_eV_per_atom_of_its_element": {"Ti 3d": 0.79, "Nb 4d": 1.33, "Se 4p": 0.17}}, "structure": {"cell": {"a": 7.047, "c": 18.947}, "sites": [["Ti", "9d", 0.5, 0, 0.5], ["Nb", "3b", 0, 0, 0.5], ["Se", "6c", 0, 0, 0.2477], ["Se", "18h", 0.1646, 0.8354, 0.084]], "relaxed_in": "r²SCAN+rVV10", "starting_structure": "a calculated one from the Alexandria database"}, "ground_state": {"method": "r²SCAN+rVV10", "program": "our DFT code", "energy_above_hull_meV_per_atom": 25, "magnetic_order": "none"}, "notes_on_the_results": {"notes": ["Part of Nb 4d lies far down, among the s bands, which pull its lower mark down to −8.8 eV, and can pull its centre too, which comes out at −3.51 eV, so neither is given as a value.", "Part of Ti 3d lies far down, among the s bands, which pull its lower mark down to −7.1 eV, so that isn't given as a value.", "Within 1.5 eV of the Fermi level the density of states, per eV and atom and averaged over about 0.1 eV, is highest (2.18) at +1.45 eV. Within 1.5 eV of the Fermi level it is lowest (0.13) at −0.45 eV.", "The remaining notes are on the crystal's structure and ground state.", "The crystal's relaxation began in space group C2/m with 12 atoms in the primitive cell, and ended within 0.03 Å of the higher symmetry of space group R-3m."]}, "run_times": {"this_property": ["Our DFT code, r²SCAN+rVV10 single point with density of states (12 atoms, 7×7×7 k-mesh, 13×13×13 k-mesh for the density of states): 79 s on 16 vCPUs (AMD EPYC)."]}}